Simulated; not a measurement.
{"formula": "MnCo3N", "space_group": "Pm-3m", "property": "plasma frequency and Fermi velocity", "method": {"name": "r²SCAN", "program": "The DFT code and BoltzTraP2 26.3.1", "known_error": "In our tests on 28 metals, its plasma frequencies missed the measured ones by 13% in the median and were mostly too high, most of all in the magnets Fe and FeSn, at 1.7 and 2.6 times the measured."}, "notes": ["BoltzTraP2 interpolated the bands from 146 irreducible k-points. The sums over the Fermi surface are at 300 K, without spin–orbit coupling. The plasma frequency is Drude's, unscreened. All electrons are taken to have one mean free path λ, which isn't calculated. Correlations that make electrons heavier are left out.", "These are the figures of the magnetic order that is given, and can change much with that order.", "The remaining notes are on the crystal's structure and ground state.", "r²SCAN can give a metal moments that are too large, or that the real one lacks, and can choose the wrong order.", "r²SCAN puts the magnetic metals Cr, Fe and Co too low in energy beside many of their compounds, so this crystal's energy above the hull may be too high."], "structure": {"cell": {"a": 3.746}, "sites": [["Mn", "1a", 0, 0, 0], ["Co", "3c", 0, 0.5, 0.5], ["N", "1b", 0.5, 0.5, 0.5]], "relaxed_in": "r²SCAN", "starting_structure": "a calculated one from the Alexandria database"}, "values": {"plasma_frequency_eV": 2.93, "rms_fermi_velocity_1e5_m_per_s": 3.97, "resistivity_times_mean_free_path_1e-16_ohm_m2": 23.6, "spin_polarisation_of_current_percent": 33}, "ground_state": {"method": "r²SCAN", "program": "dft", "energy_above_hull_meV_per_atom": 86, "magnetic_order": "ferromagnetic"}, "notes_on_the_results": {"notes": ["The mean plasma frequency is 2.39 eV for the majority spin and 1.69 eV for the minority spin, which add in squares. In these sums the two spins have 0.09 and 0.12 states per eV and atom, with root-mean-square velocities of 4.93 and 3.04 × 10⁵ m/s. With one relaxation time, the current's spin polarisation is 33%, in favour of the majority spin."]}, "run_times": {"this_property": ["r²SCAN single point with band energies, 3 runs (5 atoms, 13×13×13 k-mesh, spin-polarised): from 11 s (bands at 60 k-points) to 32 s (bands at 320 k-points) on 4 vCPUs (AMD EPYC), summing to 56 s.", "BoltzTraP2, band interpolation and Boltzmann transport, 2 runs (5 atoms): 7 s (8 bands, 146 irreducible k-points) and 8 s (7 bands, 60 irreducible k-points) on 4 vCPUs (AMD EPYC).", "Together these used 4.7 vCPU-minutes."]}}